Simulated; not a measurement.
{"formula": "MgNbB4", "space_group": "Immm", "property": "relaxed structure and formation energy", "method": {"name": "r²SCAN", "program": "dft", "known_error": "On alloys and other crystals with few anions or none in our tests, it missed measured formation enthalpies by 0.05 eV per atom and volumes by 1.5% on average. Its competing phases and elements may have used any of our builds. Put on one zero, their energies agreed within 0.13 meV per atom in nine of ten, but about one magnetic run in fifty ended in another state."}, "notes": ["A learned potential took the relaxation's first steps, and DFT finished it. No distortion of lower symmetry was looked for, except any that an order of spins or orbitals brings, so the crystal may be unstable against one.", "The hull is built from a list of measured and predicted phases of these elements, in the same method. Most of those were relaxed by a learned potential and then loosely by DFT, which in a few left the potential's cell as it was.", "In our tests the cohesive energies of 22 transition metals missed by 0.4 eV per atom on average, and a compound carries its elements' errors in proportion.", "The states at the Fermi level are averaged over about 0.1 eV.", "The formation energy is relative to hcp Mg, bcc Nb and α-rhombohedral B.", "Our list of phases has no other structure of this formula, so none was compared."], "structure": {"cell": {"a": 3.059, "b": 5.316, "c": 6.833}, "sites": [["Mg", "2a", 0, 0, 0], ["Nb", "2c", 0.5, 0.5, 0], ["B", "8l", 0, 0.3349, 0.2506]], "relaxed_in": "r²SCAN", "before_relaxation": {"source": "a calculated one from the Open Quantum Materials Database", "space_group": "Immm", "cell": {"a": 3.064, "b": 5.323, "c": 6.846}, "sites": [["Mg", "2a", 0, 0, 0], ["Nb", "2c", 0.5, 0.5, 0], ["B", "8l", 0, 0.3351, 0.2507]]}}, "values": {"formation_energy_eV_per_atom": -0.512, "energy_above_hull_meV_per_atom": 11, "cohesive_energy_eV_per_atom": 6.0, "band_gap_eV": 0.0, "states_at_fermi_level_per_eV_per_atom": 0.19, "unenhanced_sommerfeld_coefficient_mJ_per_K2_per_mol_of_atoms": 0.44, "density_g_per_cm3": 4.8, "volume_Å3_per_atom": 9.26, "magnetic_order": "none", "dimensions_of_bonding": 3, "is_polar": false, "nearest_neighbours_Å": {"B–B": 1.76, "Mg–B": 2.45, "Nb–B": 2.46}, "neighbours": {"Mg": "12 B (8 at 2.45 and 4 at 2.47 Å)", "Nb": "12 B at 2.46 Å, 2 Nb at 3.06 Å and 4 Mg at 3.07 Å", "B": "3 B (1 at 1.76 and 2 at 1.78 Å), 3 Mg (2 at 2.45 and 1 at 2.47 Å) and 3 Nb at 2.46 Å"}, "shortest_distances_of_other_pairs_Å": {"Mg–Mg": 3.06}, "lowest_mixture_of_other_formulas": [{"formula": "MgNb2B6", "space_group": "P6/mmm", "share_of_atoms": 0.5, "formation_energy_eV_per_atom": -0.63, "structure_is_from": "Alexandria"}, {"formula": "Mg2NbB6", "space_group": "P6/mmm", "share_of_atoms": 0.5, "formation_energy_eV_per_atom": -0.418, "structure_is_by_analogy": true}], "energy_above_that_mixture_meV_per_atom": 11}, "notes_on_the_results": {"notes": ["The relaxed crystal is itself among the listed phases, one from OQMD.", "No moments survive from a start with parallel spins."]}, "run_times": {"relaxation_and_ground_state": ["The learned potential PET-MAD, first guess at the structure, which DFT may not use (6 atoms): 15 s on 4 vCPUs (AMD EPYC).", "r²SCAN single point, 4 runs (6 atoms): from 5 s (192 k-points, spin-polarised) to 8 s (1,728 k-points) on 4 vCPUs (AMD EPYC), summing to 24 s.", "r²SCAN relaxation (6 atoms, 720 k-points, 6 steps): 13 s on 4 vCPUs (AMD EPYC).", "r²SCAN single point with band energies (6 atoms, 864 k-points, bands at 645 k-points): 5 s on 16 vCPUs (Intel Xeon).", "Together these used 4.8 vCPU-minutes."]}}